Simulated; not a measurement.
{"formula": "Ga2O3", "crystal": "β-Ga2O3", "space_group": "C2/m", "property": "how much a point defect lowers the lattice thermal conductivity", "of": {"defect": "Pt on Ga's site", "site": "4i (0.3412, 0, 0.1853)", "charge": 2, "unpaired_electrons": 1, "masses_amu": {"Pt": 195.1, "Ga": 69.7}, "1e20_per_cm3_as_percent_of_the_atoms": 0.11}, "method": {"programs": "VASP 6.6.1, with our own scripts for the relaxations and force constants", "steps": ["The defect's spin and starting structure were taken from a separate search of ours in VASP, among several structures. By that search's energies in r²SCAN, set against HSE06's band edges, this is its stable charge for Fermi levels from 0 to 0.55 eV above the valence-band top, in a gap of 4.2 eV.", "The aim was to relax it in r²SCAN in supercells of 90 and 160 sites, and in HSE06 and PBEsol in 90, in a uniform background charge, and to take its force constants from moving the nearby atoms by ±0.02 Å, for its scattering of phonons. The runs have a cutoff of 420 eV and one k-point, away from Γ."], "sites_in_the_supercells": {"small": 90, "large": 160}}, "no_result": "Relaxed in r²SCAN, in the large supercell, its highest filled level lies only 0.08 eV below the lowest empty one of that spin. Its vibrations would then mix those levels, which force constants don't describe.", "structure": {"host": {"cell_in_Å": {"r²SCAN": {"a": 12.276, "b": 3.047, "c": 5.822, "β": 103.8}, "HSE06": {"a": 12.285, "b": 3.042, "c": 5.807, "β": 103.736}, "PBEsol": {"a": 12.273, "b": 3.049, "c": 5.811, "β": 103.733}}, "sites_in_r²SCAN": [["Ga", "4i", 0.0907, 0.0, 0.295], ["Ga", "4i", 0.3412, 0.0, 0.1853], ["O", "4i", 0.1647, 0.0, 0.6094], ["O", "4i", 0.1733, 0.0, 0.0629], ["O", "4i", 0.4963, 0.0, 0.7561]], "starting_structure": "a measured one from the Crystallography Open Database"}}, "notes": ["VASP prints its BRMIX warning once in a charged cell's first, rough run, since that starts from neutral atoms' density. That one is harmless."], "run_times": ["r²SCAN relaxation in VASP, 4 runs (90 to 160 atoms): 388 to 4,482 s each on 32 vCPUs (AMD EPYC, Intel Xeon).", "r²SCAN force constants in VASP, 8 runs (90 atoms): 1,721 to 6,946 s each on 32 vCPUs (AMD EPYC, Intel Xeon).", "the change in the force constants, and the supercell's stability, 2 runs: 2 s each on 4 vCPUs (AMD EPYC).", "HSE06 relaxation in VASP, 2 runs (90 atoms): 2,371 to 4,110 s each on 32 vCPUs (AMD EPYC).", "PBEsol relaxation in VASP (90 atoms): 1,316 s on 16 vCPUs (Intel Xeon).", "PBEsol force constants in VASP, 3 runs (90 atoms): 1,749 to 3,747 s each on 16 vCPUs (AMD EPYC, Intel Xeon)."]}